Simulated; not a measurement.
{"what": "The passage of one W atom through monolayer 1T-TiS₂ with two S vacancies, one in each face and as close as they can be.", "series": ["Metals through monolayer 1T-TiS₂ with two S vacancies, one in each face and as close as they can be (the metal changes)", "W through openings in monolayer 1T-TiS₂ (the opening changes)", "W through sheets with two chalcogen vacancies, one in each face and as close as they can be (the sheet changes)"], "method": "Plane-wave PAW DFT in our DFT code, with a smooth cutoff about 360 eV, Gaussian smearing of 0.05 eV, a dipole correction and a search for lower electronic states at each minimum and top. Structures, and every value that names no other method, are from r²SCAN+rVV10 on a shifted 2×2 k-mesh, at its own lattice constant. The values of HSE06+rVV10, rev-vdW-DF2, RPBE are single points at those structures, and not their own minima or saddles. HSE06's rVV10 has our DFT code's own fitted damping. RPBE has no dispersion. Each value under energies includes the change that r²SCAN+rVV10 gave on a shifted 4×4 k-mesh. The periodic cell is neutral, with one guest, and the sheet free-standing, with no substrate, metal film or field. Energies are static, with no zero-point or thermal terms, and with collinear spin and no spin–orbit coupling.", "search": "The learned potential PET-MAD-S 1.6 proposed the structures: it dropped the atom on up to ten spots of each face (or of one, where they're alike) and put it at 16 random places in the sheet, all within 3.2 Å of the defect's middle, and relaxed 14 ways through, of which 3 had their minima relaxed in DFT. The minima and tops given here were then relaxed in r²SCAN+rVV10, with every atom free and the cell fixed, the tops by a climbing elastic band. The atom was also dropped into the widest channel in r²SCAN+rVV10 itself. The path is the lowest over all those hops, which may be joined through copies by symmetry. Hops that looked far lower than the highest weren't climbed. No path was tried on which the atom stays behind in place of one of the sheet's, so a lower route may exist. The landings and the path were chosen on the coarser k-mesh. In choosing the deepest minimum, one more within 0.15 eV of the lowest was also compared on the finer one.", "lab_check": "The barriers are unchecked, as we found no measured one for a metal's passage through a known opening. Against related measurements, mostly on supported sheets or bulk crystals, r²SCAN+rVV10 missed two of our marks. Taking a top under the free atom's energy plus 0.3 eV as passable, it gave 4 of 5 reported outcomes (3 of them inferred with DFT's help), but not the only one that was blocked, Au at bilayer silica. For K on graphene it gave a binding 46% (0.46 eV) stronger, and a height just over 7% lower, than those on graphite, against marks of 25% and 7%. It met our marks on 6 bond lengths in graphene's holes (1.2% off on average; 4 are EXAFS fits of N-doped carbon powders) and on adatoms' sites and magnetism (5 of 6 right, but not Co's site).", "known_errors": "The search can miss a lower path or minimum. A second one, with other random starts and twice the effort, moved 5 of 58 random cases' barriers by over 0.1 eV: one down by 0.4 eV (53%), and four up by 8 to 14%. Another learned potential led DFT to a barrier over 0.1 eV lower in 2 of 27 (by 4 to 5%), and to such a deeper minimum in 1 of 28 (by 7% of its binding). Cells about twice as large moved 10 barriers by 0.05 eV on average (1.5% of their mean, but 45% of the smallest), and their binding energies by up to 7%, though the cases that depend most on the k-mesh weren't among them. In 4 cases VASP, on the same structures, differed by up to 0.02 eV in the barrier (at most 8%) and up to 0.13 eV in the binding energy (29% of that one).", "definitions": "A minimum counts if the guest has pulled none of the sheet's atoms from its place and lies within 4.0 Å of the defect's axis, or else only where no other was found. A landing is the lowest such one that an atom dropped from that side relaxed into, which can lie within the sheet, or at which the proposed paths stopped at over 1.9 Å from the middle on that side, if the way from there has the same top. A barrier is the path's top over that landing, so it leaves out the energy to get away again afterwards. The binding energy is the free atom's and the empty sheet's, less that of the deepest minimum that counts, which needn't lie on the path. A height is over the sheet's middle plane, as that lies about the atom. The solid metal is bcc W.", "empty_sheet": {"cell": "Ti16S30", "unstrained_lattice_constant_A": 3.411, "faces_are_alike": true, "widest_straight_channel_radius_to_the_nuclei_A": 2.22, "cell_moment_muB": {"r²SCAN+rVV10": 4.0, "HSE06+rVV10": 4.0, "rev-vdW-DF2": 3.29, "RPBE": 3.78}, "work_function_of_the_upper_face_eV": 5.61, "about": "This is the lowest form that was found from starts near the plain cut. One whose atoms have hopped to other sites could be lower.", "largest_move_as_the_opening_relaxed_A": 0.51}, "free_atom_moment_muB": {"r²SCAN+rVV10": 6.0, "HSE06+rVV10": 6.0, "rev-vdW-DF2": 6.0, "RPBE": 6.0}, "outcome": "A trap lies on the path, out of which the atom has to climb about 1.9 eV in r²SCAN+rVV10, more than the barrier from above. In r²SCAN+rVV10 the cell's moment is 0 μB at the upper landing and 4 at the top, so the barrier assumes that the spin changes freely on the way. In its deepest minimum the guest has opened a bond of the sheet, and pushed one S 1.7 Å from its site. That minimum still counts, as each atom keeps at least half of its bonds.", "energies": {"barrier_from_above_eV": {"r²SCAN+rVV10": 1.13, "HSE06+rVV10": 0.98, "rev-vdW-DF2": 1.11, "RPBE": 1.24}, "binding_energy_eV": {"r²SCAN+rVV10": 5.65, "HSE06+rVV10": 5.54, "rev-vdW-DF2": 6.38, "RPBE": 5.44}, "top_over_the_free_atom_eV": {"r²SCAN+rVV10": -3.96, "HSE06+rVV10": -3.96, "rev-vdW-DF2": -4.8, "RPBE": -3.53}, "top_over_the_deepest_minimum_eV": {"r²SCAN+rVV10": 1.69, "HSE06+rVV10": 1.58, "rev-vdW-DF2": 1.58, "RPBE": 1.91}, "deepest_minimum_over_the_solid_metal_eV": {"r²SCAN+rVV10": 2.71}, "top_over_the_solid_metal_eV": {"r²SCAN+rVV10": 4.4}, "deepest_minimum_over_an_adatom_on_the_perfect_sheet_eV": {"r²SCAN+rVV10": -0.23, "HSE06+rVV10": -0.27, "rev-vdW-DF2": -0.25, "RPBE": -0.39}, "top_over_an_adatom_on_the_perfect_sheet_eV": {"r²SCAN+rVV10": 1.45, "HSE06+rVV10": 1.32, "rev-vdW-DF2": 1.32, "RPBE": 1.52}}, "agreement": {"barrier_from_above": "The 4 functionals span 0.26 eV (23% of r²SCAN+rVV10's value), and agree on the sign.", "binding_energy": "The 4 functionals span 0.94 eV (17% of r²SCAN+rVV10's value), and agree on the sign.", "top_over_the_free_atom": "The 4 functionals span 1.27 eV (32% of r²SCAN+rVV10's value), and agree on the sign."}, "landing_from_above": {"height_A": 1.78, "nearest_neighbours_A": {"S": [2.3, 2.36, 2.39], "Ti": [2.44, 2.65, 3.07]}, "guest_hirshfeld_moment_muB": 0.37, "guest_bader_charge_e": 0.66, "sheet_bonds_opened": ["S–Ti from 2.51 to 4.17 Å"], "sheet_bonds_made": ["S–Ti from 4.40 to 2.51 Å"], "largest_move_of_a_sheet_atom_A": 1.88, "cell_moment_muB": {"r²SCAN+rVV10": 0.08, "HSE06+rVV10": 0.0, "rev-vdW-DF2": 0.88, "RPBE": 0.92}, "work_function_of_the_upper_face_eV": 5.27}, "deepest_minimum": {"height_A": 0.62, "nearest_neighbours_A": {"S": [2.35, 2.36, 2.37, 2.42, 2.45], "Ti": [2.6, 2.83, 2.91, 3.29]}, "guest_hirshfeld_moment_muB": 0.23, "guest_bader_charge_e": 1.16, "sheet_bonds_opened": ["S–Ti from 2.42 to 3.87 Å", "S–Ti from 2.48 to 3.05 Å", "S–Ti from 2.48 to 3.92 Å", "S–Ti from 2.51 to 4.42 Å"], "sheet_bonds_made": ["S–Ti from 4.20 to 2.40 Å", "S–Ti from 4.40 to 2.41 Å", "S–Ti from 3.94 to 2.73 Å"], "largest_move_of_a_sheet_atom_A": 1.66, "cell_moment_muB": {"r²SCAN+rVV10": 4.0, "HSE06+rVV10": 4.0, "rev-vdW-DF2": 3.55, "RPBE": 3.96}, "work_function_of_the_upper_face_eV": 5.34}, "top_of_the_path": {"height_A": 0.45, "nearest_neighbours_A": {"S": [2.27, 2.45, 2.48], "Ti": [2.52, 2.59, 2.83]}, "guest_hirshfeld_moment_muB": 0.07, "guest_bader_charge_e": 0.51, "sheet_bonds_opened": ["S–Ti from 2.51 to 3.02 Å", "S–Ti from 2.51 to 3.08 Å"], "largest_move_of_a_sheet_atom_A": 0.91, "cell_moment_muB": {"r²SCAN+rVV10": 3.99, "HSE06+rVV10": 2.0, "rev-vdW-DF2": 1.03, "RPBE": 1.05}, "about_the_moments": "On so coarse a k-mesh a hybrid can give a sheet with little or no gap a false moment.", "work_function_of_the_upper_face_eV": 5.53, "energy_of_bending_the_sheet_alone_eV": 1.96}, "lower_minimum_with_an_atom_of_the_sheet_out_of_its_place": {"under_the_deepest_that_counts_eV": 0.4, "height_A": -1.13, "from_the_axis_A": 0.84, "nearest_neighbours_A": {"S": [2.33, 2.37, 2.41, 2.47, 2.71], "Ti": [2.52, 2.85, 2.87]}, "sheet_bonds_opened": ["S–Ti from 2.30 to 3.90 Å", "S–Ti from 2.48 to 5.01 Å", "S–Ti from 2.51 to 5.59 Å", "S–Ti from 2.43 to 3.93 Å", "S–Ti from 2.43 to 3.97 Å"], "sheet_bonds_made": ["S–Ti from 4.20 to 2.43 Å", "S–Ti from 4.40 to 2.39 Å", "S–Ti from 5.54 to 2.57 Å"]}, "path": {"about": "From above to below, in r²SCAN+rVV10, without the finer mesh. Energies count from the landing from above, and the images' include the smearing's entropy.", "steps": [{"minimum_eV": 0.0, "height_A": 1.78, "nearest_neighbours_A": {"S": [2.3, 2.36, 2.39], "Ti": [2.44, 2.65, 3.07]}}, {"hop": "climbed", "top_eV": 0.66, "images_height_A": [1.78, 1.76, 1.76, 1.78, 1.7, 1.71, 1.73, 1.91], "images_eV": [0.01, 0.16, 0.35, 0.67, 0.25, 0.32, 0.18, -0.05], "images_cell_moment_muB": [0.0, 2.0, 2.0, 2.0, 0.0, 0.0, 2.0, 1.0], "its_dips_relaxed": [{"minimum_eV": 0.08, "height_A": 1.7, "nearest_neighbours_A": {"S": [2.42, 2.42, 2.47, 2.51], "Ti": [2.49, 2.5, 2.95, 3.34]}}]}, {"minimum_eV": -0.05, "height_A": 1.91, "nearest_neighbours_A": {"S": [2.25, 2.4, 2.41, 2.56], "Ti": [2.63, 2.67, 2.91]}}, {"hop": "climbed", "top_eV": 0.92, "images_height_A": [1.91, 1.72, 1.71, 1.72, 1.95, 1.67, 1.61, 1.55, 1.47], "images_eV": [-0.05, 0.24, 0.26, 0.15, -0.14, 0.24, 0.92, 0.76, 0.3], "images_cell_moment_muB": [1.0, 2.0, 0.0, 2.0, 2.0, 2.0, 1.8, 1.0, 4.0], "its_dips_relaxed": [{"minimum_eV": -0.79, "height_A": 1.8, "nearest_neighbours_A": {"S": [2.21, 2.36, 2.37], "Ti": [2.57, 2.59, 3.18, 3.27]}}]}, {"minimum_eV": 0.3, "height_A": 1.47, "nearest_neighbours_A": {"S": [2.21, 2.33, 2.46], "Ti": [2.44, 2.76]}}, {"hop": "climbed", "top_eV": 0.58, "images_height_A": [1.47, 1.51, 1.54, 1.44, 1.15, 1.09], "images_eV": [0.31, 0.58, 0.35, 0.38, 0.0, -0.24], "images_cell_moment_muB": [4.0, 4.0, 4.0, 4.0, 2.0, 4.0]}, {"minimum_eV": -0.24, "height_A": 1.09, "nearest_neighbours_A": {"S": [2.28, 2.43, 2.44, 2.58], "Ti": [2.58, 2.64, 3.08]}}, {"hop": "a copy of another by symmetry", "top_eV": 1.14, "images_height_A": [1.09, 1.49, 1.6, 1.09, 0.45, 0.01, -0.34, -0.15, 0.3], "images_eV": [-0.24, -0.09, -0.13, 0.48, 1.13, 0.91, 0.88, 0.54, -0.18], "images_cell_moment_muB": [4.0, 4.0, 4.0, 4.0, 4.0, 4.0, 4.0, 4.0, 4.0]}, {"minimum_eV": -0.19, "height_A": 0.3, "nearest_neighbours_A": {"S": [2.22, 2.34, 2.42, 2.47, 2.54], "Ti": [2.79, 2.86, 3.03, 3.27]}}, {"hop": "a copy of another by symmetry", "top_eV": 0.57, "images_height_A": [0.3, -0.11, -0.25, -0.48, -0.6, -0.58, -0.69, -0.64, -0.62], "images_eV": [-0.18, -0.07, 0.57, 0.08, -0.04, 0.03, 0.01, -0.05, -0.55], "images_cell_moment_muB": [4.0, 2.0, 4.0, 4.0, 4.0, 4.0, 4.0, 4.0, 4.0], "its_dips_relaxed": [{"minimum_eV": -0.27, "height_A": -0.52, "nearest_neighbours_A": {"S": [2.31, 2.4, 2.42, 2.5, 2.56], "Ti": [2.58, 2.61, 2.99, 3.42]}}]}, {"minimum_eV": -0.55, "height_A": -0.62, "nearest_neighbours_A": {"S": [2.35, 2.36, 2.37, 2.42, 2.45], "Ti": [2.6, 2.83, 2.91, 3.29]}}, {"hop": "a copy of another by symmetry", "top_eV": 0.6, "images_height_A": [-0.62, -0.63, -0.67, -0.77, -0.81, -1.19, -1.29, -1.46, -1.78], "images_eV": [-0.55, -0.37, -0.05, 0.02, -0.01, 0.59, 0.14, 0.25, 0.01], "images_cell_moment_muB": [4.0, 4.0, 4.0, 4.0, 4.0, 2.0, 2.0, 2.0, 0.0], "its_dips_relaxed": [{"minimum_eV": -0.29, "height_A": -0.79, "nearest_neighbours_A": {"S": [2.39, 2.4, 2.47, 2.48], "Ti": [2.49, 2.49, 3.04, 3.19]}}]}, {"minimum_eV": 0.0, "height_A": -1.78, "nearest_neighbours_A": {"S": [2.3, 2.36, 2.39], "Ti": [2.44, 2.65, 3.07]}}], "crosses_this_far_from_the_axis_A": 0.4, "higher_paths_tops_eV": [1.26]}, "structures": {"about": "Cartesian positions in Å, from r²SCAN+rVV10, of the guest and of 24 of the sheet's atoms about its way.", "cell": [[13.645, 0.0, 0.0], [-6.822, 11.817, 0.0], [0.0, 0.0, 17.0]], "empty": ["Ti -1.10 1.92 0.00", "Ti -2.64 4.57 0.00", "S -0.89 3.58 1.48", "S -2.65 2.56 -1.48", "Ti 2.64 -4.57 0.00", "Ti 1.10 -1.92 0.00", "S 2.65 -2.56 1.48", "S 0.89 -3.58 -1.48", "Ti 2.85 1.65 -0.14", "S 4.23 0.52 1.38", "S 2.38 -0.47 -1.25", "Ti 0.89 4.48 -0.01", "S 2.57 3.41 1.38", "S 0.79 2.30 -1.25", "Ti 4.32 -1.47 -0.01", "S 4.38 2.52 -1.50", "S -4.38 -2.52 1.50", "Ti -4.32 1.47 0.01", "S -2.38 0.47 1.25", "S -4.23 -0.52 -1.38", "Ti -0.89 -4.48 0.01", "Ti -2.85 -1.65 0.14", "S -0.79 -2.30 1.25", "S -2.57 -3.41 -1.38"], "landing_from_above": ["W 0.60 1.81 1.34", "Ti -0.62 2.19 -0.74", "Ti -2.67 4.46 -0.09", "S -0.93 3.54 1.34", "S -2.80 2.52 -1.57", "Ti 2.59 -4.54 0.10", "Ti 0.90 -1.81 0.22", "S 2.58 -2.49 1.55", "S 0.75 -3.51 -1.23", "Ti 2.53 1.57 -0.46", "S 4.03 0.53 1.27", "S 2.29 -0.60 -1.32", "Ti 0.88 4.49 -0.13", "S 2.44 3.29 1.36", "S 1.16 2.81 -2.04", "Ti 4.28 -1.50 -0.03", "S 4.37 2.59 -1.52", "S -4.36 -2.49 1.65", "Ti -4.56 1.68 -0.18", "S -0.75 0.08 0.39", "S -4.00 -0.49 -1.03", "Ti -0.91 -4.60 0.32", "Ti -2.61 -1.81 0.38", "S -0.82 -2.61 1.73", "S -2.53 -3.43 -1.16"], "deepest_minimum": ["W 0.78 1.64 0.47", "Ti -1.39 1.67 -0.95", "Ti -2.67 4.53 -0.30", "S -1.07 3.17 0.92", "S -2.92 2.96 -2.07", "Ti 2.55 -4.43 0.16", "Ti 0.85 -1.64 0.66", "S 2.54 -2.59 1.89", "S 0.74 -3.12 -1.08", "Ti 3.61 1.74 0.61", "S 4.89 0.35 1.90", "S 2.33 -0.03 -0.35", "Ti 0.66 4.43 -0.35", "S 2.15 3.31 1.43", "S 0.64 2.39 -1.78", "Ti 4.16 -1.38 0.46", "S 4.27 2.38 -1.47", "S -4.35 -2.56 1.53", "Ti -4.44 1.80 -0.54", "S -0.78 0.05 1.21", "S -3.01 -0.08 -1.23", "Ti -0.90 -4.49 0.16", "Ti -2.52 -1.81 0.40", "S -0.94 -2.83 1.85", "S -2.58 -3.37 -1.24"], "top_of_the_path": ["W -0.15 -0.15 0.57", "Ti -1.23 1.93 -0.34", "Ti -2.63 4.57 -0.14", "S -0.91 3.52 1.29", "S -2.84 2.63 -1.72", "Ti 2.76 -4.62 -0.03", "Ti 1.02 -2.46 0.59", "S 2.94 -2.76 1.77", "S 0.92 -3.54 -1.39", "Ti 2.74 1.72 0.06", "S 4.20 0.49 1.45", "S 1.78 -0.55 -0.56", "Ti 0.84 4.52 -0.08", "S 2.52 3.50 1.46", "S 0.85 2.30 -1.29", "Ti 4.46 -1.64 0.29", "S 4.28 2.45 -1.41", "S -4.21 -2.41 1.31", "Ti -4.38 1.56 -0.09", "S -2.41 0.61 1.23", "S -4.22 -0.44 -1.50", "Ti -0.94 -4.65 -0.18", "Ti -2.56 -1.47 -0.12", "S -0.99 -2.18 1.66", "S -2.46 -3.37 -1.50"]}, "run_times": ["relaxation with r²SCAN+rVV10 in our DFT code (3 atoms): 6 s on 8 vCPUs (AMD EPYC).", "starting structures, relaxed by the learned potential PET-MAD-S 1.6 (46 atoms): 52 s on 4 vCPUs (AMD EPYC).", "r²SCAN+rVV10 relaxations in our DFT code, with searches for lower electronic states, 51 runs (46 to 47 atoms): 158 to 1,583 s each on 16 vCPUs (AMD EPYC, Intel Xeon).", "a search for resting places and paths, by the learned potential PET-MAD-S 1.6 (47 atoms): 1,194 s on 8 vCPUs (Intel Xeon).", "r²SCAN+rVV10 climbing elastic band in our DFT code, with a search for lower electronic states at its top, 26 runs (47 atoms): 671 to 3,003 s each on 16 vCPUs (AMD EPYC, Intel Xeon).", "single points in our DFT code, with searches for lower electronic states, by r²SCAN+rVV10, rev-vdW-DF2, RPBE, 6 runs (1 to 47 atoms): 38 to 1,100 s each on 16 vCPUs (AMD EPYC, AMD EPYC 9755).", "HSE06+rVV10 single point in our DFT code, started from r²SCAN+rVV10's, with searches for lower electronic states, 5 runs (1 to 47 atoms): 13 to 95 s each on one H200.", "single points in our DFT code, with searches for lower electronic states, by r²SCAN+rVV10 (46 atoms): 266 s on 16 vCPUs (AMD EPYC).", "r²SCAN+rVV10 relaxation of the solid metal in our DFT code (1 atoms): 12 s on 8 vCPUs (AMD EPYC)."]}